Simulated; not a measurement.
{"formula": "ZrNb2Ru3", "space_group": "P4/mmm", "property": "electric field gradients and quadrupole couplings", "method": {"name": "r²SCAN", "program": "dft", "known_error": "In our tests on 74 crystals, none a known magnet or with a U, 83 quadrupole couplings lay typically 10% from the measured ones, but small ones can be far off, and in four salts with nearly degenerate d orbitals Fe's Mössbauer splittings were mostly 1.6 to 3 times too large."}, "notes": ["The gradients are for atoms at rest. Vzz is the tensor's principal value of largest size. A coupling is the size of eQVzz/h, for the isotope's tabulated quadrupole moment Q (Stone, IAEA, INDC(NDS)-0833, 2021). A site's number counts its element's sites in the structure's order.", "The gradients are those of the magnetic state, whose order, uneven filling of the orbitals or slight distortion can give a site a gradient or an asymmetry that the structure's symmetry forbids. Where it makes a site's atoms differ, the largest is given. An NQR line leaves out the hyperfine field of that order, which would split it."], "caution": "Some of these results are doubtful; see the notes after them.", "values": {"sites": {"Zr": {"Vzz_1e21_V_per_m2": -0.58, "asymmetry": 0.0, "isotope": "91Zr", "quadrupole_coupling_size_MHz": 2.47, "highest_NQR_line_MHz": 0.74}, "Nb": {"Vzz_1e21_V_per_m2": -0.11, "asymmetry": 0.0, "Vzz_axis": "along c", "isotope": "93Nb", "quadrupole_coupling_size_MHz": 0.871, "highest_NQR_line_MHz": 0.145}, "Ru1": {"Vzz_1e21_V_per_m2": -1.67, "asymmetry": 0.0, "isotope": "101Ru", "quadrupole_coupling_size_MHz": 18.6, "highest_NQR_line_MHz": 5.58}, "Ru2": {"Vzz_1e21_V_per_m2": 1.38, "asymmetry": 0.0, "isotope": "101Ru", "quadrupole_coupling_size_MHz": 15.3, "highest_NQR_line_MHz": 4.59}}}, "structure": {"cell": {"a": 3.175, "c": 9.707}, "sites": [["Zr", "1a", 0, 0, 0], ["Nb", "2g", 0, 0, 0.3366], ["Ru", "1d", 0.5, 0.5, 0.5], ["Ru", "2h", 0.5, 0.5, 0.1766]], "relaxed_in": "r²SCAN", "starting_structure": "a calculated one from the Alexandria database"}, "ground_state": {"method": "r²SCAN", "program": "dft", "energy_above_hull_meV_per_atom": 72, "magnetic_order": "ferromagnetic"}, "notes_on_the_results": {"notes": ["At Nb, a coarser mesh of k-points changes the gradient by 21%.", "By Löwdin's projections, Nb's d orbitals hold 4.12 electrons, and dxy + dx²−y² − (dxz + dyz)/2 − dz² is +0.01, with z along the axis of Vzz. These counts move charge from anions to cations, so they compare only between sites with like neighbours, and to about 0.03 electron. A positive imbalance makes Vzz more positive, but uneven p orbitals, which aren't counted, often outweigh it.", "At Zr, Ru1 and Ru2, a coarser mesh of k-points may change the gradient by up to a quarter, or by 0.04 × 10²¹ V/m² where it is small.", "The remaining notes are on the crystal's structure and ground state.", "DFT often gives a metal weak moments that the real one lacks, so this one's may not be real.", "The ground state leaves out spin–orbit coupling, which is strong on Ru, and can change or remove the moments, and with them the order and any gap."]}, "run_times": {"this_property": ["r²SCAN single point with electric field gradients, 2 runs (6 atoms, spin-polarised): 34 s (1,960 k-points) and 39 s (3,888 k-points) on 16 vCPUs (AMD EPYC).", "r²SCAN single point (6 atoms, 968 k-points, spin-polarised): 60 s on 4 vCPUs (AMD EPYC).", "Together these used 23 vCPU-minutes."]}}